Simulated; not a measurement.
{"formula": "CaCuAs", "space_group": "P6_3/mmc", "property": "self-trapping of a carrier as a small polaron", "of": {"carrier": "electron"}, "method": {"name": "r²SCAN supercell at one k-point, searched from several distortions in PBEsol, with the carrier's self-interaction avoided by taking its energy from an orbital of the distorted, neutral cell and its forces from a run with a twentieth of it", "program": "VASP 6.6.1, with our DFT code for the permittivities", "known_error": "In 34 cases in oxides and halides, of which only three were free holes, it agreed with measurement on whether a carrier traps itself."}, "notes": ["A starting distortion around a single atom was calculated for Ca and Cu, and for no other element."], "caution": "The crystal's structure or ground state is in some doubt; see the notes after the results.", "values": {"trapping_energy_eV": 0.0}, "structure": {"cell": {"a": 4.158, "c": 7.945}, "sites": [["Ca", "2a", 0, 0, 0], ["Cu", "2c", "1/3", "2/3", 0.25], ["As", "2d", "1/3", "2/3", 0.75]], "relaxed_in": "r²SCAN", "starting_structure": "a calculated one from the Materials Project"}, "ground_state": {"method": "r²SCAN", "program": "our DFT code", "energy_above_hull_meV_per_atom": 0, "magnetic_order": "none"}, "notes_on_the_results": {"notes": ["The supercell has 48 atoms, and its images lie 10.7 Å apart. In that cell, at one mean-value k-point, away from Γ, VASP relaxed three starting distortions with PBEsol, in which none bound the electron, and then the likeliest of them with r²SCAN. In r²SCAN, at that k-point, the undistorted cell's lowest empty orbital is 58% on Ca, 34% on Cu and 8% on As, counting only what lies within spheres about the atoms, which would miss much of it if it is s-like.", "No self-trapped electron was found. From the likeliest starting structure it spread too far to count as localised in both functionals, even when the forces that it exerts on the atoms were artificially increased. So the trapping energy is given as 0. A large polaron, wider than the cell, isn't ruled out.", "The remaining notes are on the crystal's structure and ground state.", "In r²SCAN, a gap as narrow as this crystal's is often half the real one, or less."]}, "run_times": {"this_property": ["Our DFT code, r²SCAN single point (6 atoms, 108 k-points): 4 s on 4 vCPUs (AMD EPYC).", "Our DFT code, r²SCAN DFPT Γ-point phonons, permittivity and Born charges with their ground state (6 atoms, 256 k-points, further k-points of its own for the field's response): 41 s on 16 vCPUs (AMD EPYC)."]}}